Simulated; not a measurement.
{"formula": "K2Ca4Si8O21", "space_group": "P-1", "property": "elastic stiffness", "method": {"name": "r²SCAN, from the stresses under strains of about 1% with the atoms relaxed, at 0 K", "program": "dft", "known_error": "In our tests of r²SCAN on semiconductors and insulators without moments, the bulk modulus was typically 6% from the measured one (167 crystals), and the shear modulus 4%, mostly too high (57)."}, "notes": ["The constants are the independent ones, in Voigt's notation, with x along a and y in the plane of a and b.", "The first three moduli are a polycrystal's, as Hill's means of Reuss's and Voigt's bounds, and they give the sound speeds and the Debye temperature. The hydrostatic bulk modulus is a single crystal's, in the limit of zero pressure. The minimum conductivity is Cahill's estimate of what vibrations alone would carry in the same solid fully disordered, at high temperature, and isn't the crystal's.", "An elastically stable crystal can still have unstable vibrations.", "The remaining notes are on the crystal's structure and ground state.", "The gap in r²SCAN is typically 20 to 30% too narrow, by our tests."], "structure": {"cell": {"a": 6.804, "b": 7.098, "c": 11.222, "alpha": 96.68, "beta": 105.39, "gamma": 109.23}, "sites": [["K", "2i", 0.2399, 0.7107, 0.932], ["Ca", "2i", 0.1312, 0.2674, 0.4595], ["Ca", "2i", 0.1614, 0.7837, 0.3169], ["Si", "2i", 0.1643, 0.2011, 0.9713], ["Si", "2i", 0.3251, 0.0969, 0.7548], ["Si", "2i", 0.3707, 0.4715, 0.2432], ["Si", "2i", 0.4009, 0.7592, 0.6127], ["O", "1a", 0, 0, 0], ["O", "2i", 0.033, 0.3154, 0.8922], ["O", "2i", 0.1116, 0.0882, 0.6487], ["O", "2i", 0.1548, 0.4126, 0.2818], ["O", "2i", 0.1724, 0.6911, 0.5022], ["O", "2i", 0.3135, 0.1212, 0.8996], ["O", "2i", 0.348, 0.3463, 0.1057], ["O", "2i", 0.3763, 0.1239, 0.4138], ["O", "2i", 0.3826, 0.8919, 0.7382], ["O", "2i", 0.414, 0.5426, 0.6532], ["O", "2i", 0.4499, 0.7173, 0.2411]], "relaxed_in": "r²SCAN", "starting_structure": "a measured one from the Crystallography Open Database"}, "values": {"bulk_modulus_GPa": 72.2, "shear_modulus_GPa": 41.3, "young_modulus_GPa": 104, "poisson_ratio": 0.26, "elastically_stable": true, "elastic_constants_GPa": {"C11": 135, "C12": 34.0, "C13": 51.6, "C22": 113, "C23": 46.8, "C33": 145, "C44": 37.7, "C55": 44.5, "C66": 41.8, "C14": -4.3, "C15": -4.0, "C16": -6.6, "C24": -5.0, "C25": 6.3, "C26": 2.7, "C34": 6.9, "C35": -8.5, "C36": -4.6, "C45": -4.7, "C46": -0.4, "C56": 2.1}, "density_g_per_cm3": 2.76, "hydrostatic_bulk_modulus_GPa": 71.2, "bulk_modulus_bounds_GPa": [71.2, 73.1], "shear_modulus_bounds_GPa": [40.4, 42.2], "universal_anisotropy_index": 0.25, "bulk_over_shear_modulus": 1.75, "young_moduli_along_x_y_z_GPa": [112, 92.0, 110], "linear_compressibilities_along_x_y_z_per_TPa": [4.68, 6.11, 3.25], "longitudinal_sound_speed_km_per_s": 6.79, "transverse_sound_speed_km_per_s": 3.87, "mean_sound_speed_km_per_s": 4.3, "debye_temperature_K": 534, "minimum_lattice_thermal_conductivity_W_per_m_K": 1.4}, "ground_state": {"method": "r²SCAN", "program": "dft", "energy_above_hull_meV_per_atom": 0, "magnetic_order": "none"}, "run_times": {"this_property": ["r²SCAN relaxation in a fixed cell for the elastic constants, 12 runs (35 atoms, 48 k-points): from 23 s (6 steps) to 54 s (7 steps) on 16 vCPUs, summing to 6.9 min.", "r²SCAN relaxation in a fixed cell for the elastic constants (35 atoms, 48 k-points, 3 steps): 4 s on one H100 GPU.", "Together these used 1.8 vCPU-hours and 4 s of an H100."]}}